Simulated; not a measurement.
{"material": "P6/mmm ThNi₂(10-11) on I4/mmm TiGa₃(112)", "family": "joints between two conductors", "design": {"substrate": "TiGa3", "film": "ThNi2", "fit": 1}, "method": "One abrupt interface between two stoichiometric slabs in vacuum, at 0 K, with the film strained to the substrate. Each crystal was relaxed beforehand in r²SCAN+rVV10 in VASP. The learned potential PET-MAD ranked its faces and endings, and with D3 chose the arrangement, and but for a ferromagnet set the film's thinning and inner displacements and each slab's far face, which DFT holds as they are. r²SCAN+rVV10 in our DFT code (PAW, 480 eV, dipole correction) relaxed up to 6 Å on each side of the interface, and the same atoms of each slab alone, for up to three pairs of endings. The values are those of the pair with the highest work of separation less what its two cuts cost in the potential.", "check_against_measurements": {"summary": "The works were compared with published values for 30 pairs. The 6 pairs of solid elements, whose values rest on estimated surface energies, were 0.27 J/m² off (root mean square), but the 24 of a metal on a carbide, nitride or boride, mostly measured as liquid drops and then raised by 28% (the median by which the solid metals' calculated surface energies exceed their liquids' measured surface tensions), were 1.3 J/m² too high on average, and their differences hardly beat predicting none (1.15 against 1.26 J/m²). The work functions of 41 faces, nearly all of elements, were 0.31 eV off, and 0.11 eV too low on average. Works between other compounds, and the distance, are unchecked. About a fifth of the library was added after this comparison: most of its magnets, ordered alloys and semimetals, every crystal of over 24 atoms, and those with Pr, Nd or a noble gas.", "properties": {"work of separation": {"bar": "missed, with an error in a change of 1.18 J/m², against a bar of 0.45 and 1.44 for predicting no change", "least_change_taken_as_resolved": "1.45 J/m²"}, "contact potential": {"bar": "missed, with an error in a change of 0.41 eV, against a bar of 0.30 and 0.82 for predicting no change", "least_change_taken_as_resolved": "0.45 eV"}}}, "warnings": ["Nothing tests whether the two crystals would react, or whether this interface could be grown. Other faces, endings or oxygen contents can give very different values."], "caution": "Some of these results are doubtful; see the notes after them.", "substrate": {"formula": "TiGa3", "space_group": "I4/mmm", "lattice_lengths_A": [3.751, 3.751, 8.709], "face": "(112)", "cells_in_the_ending": 1, "outer_planes_before_relaxing": "TiGa₃, TiGa₃ at 2.3 Å", "bare_work_function_eV": 4.12}, "film": {"formula": "ThNi2", "space_group": "P6/mmm", "lattice_lengths_A": [4.066, 4.066, 3.759], "face": "(10-11)", "cells_in_the_ending": 1, "outer_planes_before_relaxing": "Ni, Th at 0.4 Å, Ni at 0.9 Å, Ni at 2.6 Å", "bare_work_function_eV": 3.3}, "fit": "4 cells of ThNi₂(10-11) on 3 of TiGa₃(112), with [11-2-3] along [1-10], in 81.1 Å² and 132 atoms; the film is strained by +1.5% and −4.5% in the plane and +2.5% along its normal", "values": {"work_of_separation_J_per_m2": 2.75, "shortest_distance_across_A": 2.36, "contact_potential_eV": -0.82}, "standard_errors": {}, "definitions": {"work_of_separation_J_per_m2": "The energy to part the interface into two relaxed slabs, with the film still strained.", "shortest_distance_across_A": "The shortest distance between an atom of the substrate and one of the film.", "contact_potential_eV": "The film's work function less the substrate's, on the bare faces that join."}, "search": ["the learned potential PET-MAD, with D3's dispersion, relaxed 32 placings, and has a work of separation of 2.80 J/m² for this one", "TiGa₃ ends, before relaxing and in one cell of its face, in TiGa₃, TiGa₃ at 2.3 Å", "ThNi₂ ends, before relaxing and in one cell of its face, in Ni, Th at 0.4 Å, Ni at 0.9 Å, Ni at 2.6 Å"], "other_endings": [], "bonding": "shortest distance across 2.36 Å (Ni–Ga, the film's atom first); contacts within 1.17 times their covalent radii and 0.7 Å of both atoms' shortest: Ni–Ga 17.3 per nm² at 2.36–2.76 Å, Ni–Ti 8.6 per nm² at 2.38–2.99 Å, Th–Ti 1.2 per nm² at 2.94 Å, Th–Ga 3.7 per nm² at 3.04–3.06 Å", "structure": {"cell_A": [[0.0, 5.304, 0.0], [-15.296, 0.0, 0.0], [0.0, 0.0, 38.4]], "symbols": "Ti Ga Ga Ga Ti Ga Ga Ga Ti Ga Ga Ga Ti Ga Ga Ga Ti Ga Ga Ga Ti Ga Ga Ga Ti Ga Ga Ga Ti Ga Ga Ga Ti Ga Ga Ga Ti Ga Ga Ga Ti Ga Ga Ga Ti Ga Ga Ga Ti Ga Ga Ga Ti Ga Ga Ga Ti Ga Ga Ga Ti Ga Ga Ga Ti Ga Ga Ga Ti Ga Ga Ga Ni Th Ni Ni Th Ni Ni Th Ni Ni Th Ni Ni Th Ni Ni Th Ni Ni Th Ni Ni Th Ni Ni Th Ni Ni Th Ni Ni Th Ni Ni Th Ni Ni Th Ni Ni Th Ni Ni Th Ni Ni Th Ni Ni Th Ni Ni Th Ni Ni Th Ni Ni Th Ni", "substrate_atoms": 72, "positions_from_the_learned_potential_A": [[-6.87, 2.65, 7.35], [-7.2, 5.3, 7.05], [-9.51, 1.39, 7.18], [-9.51, 3.91, 7.18], [-5.57, 5.3, 9.37], [-5.48, 2.65, 9.51], [-8.08, 3.98, 9.46], [-8.08, 1.32, 9.46], [-9.24, 2.65, 11.72], [-9.24, -0.0, 11.72], [-6.69, 1.33, 11.72], [-6.69, 3.98, 11.72], [-7.83, 5.28, 13.98], [-7.83, 2.62, 14.01], [-5.31, 3.97, 13.96], [-5.31, 1.31, 13.99], [-6.43, 2.58, 16.34], [-6.49, 5.24, 16.28], [-9.03, 1.23, 16.22], [-9.0, 3.88, 16.25], [-10.18, 5.08, 18.42], [-4.7, 2.64, 18.58], [-7.63, 3.8, 18.52], [-7.67, 1.17, 18.48], [-1.78, 2.65, 7.35], [-2.1, 5.3, 7.05], [-4.41, 1.39, 7.18], [-4.41, 3.91, 7.18], [-0.47, 5.3, 9.37], [-0.39, 2.65, 9.51], [-2.98, 3.98, 9.46], [-2.98, 1.32, 9.46], [-4.14, 2.65, 11.72], [-4.14, -0.0, 11.72], [-1.59, 1.33, 11.72], [-1.59, 3.98, 11.72], [-2.75, 0.01, 13.95], [-2.75, 2.65, 13.98], [-0.19, 4.0, 13.93], [-0.16, 1.37, 13.97], [-1.31, 2.68, 16.22], [-1.28, 0.04, 16.12], [-3.92, 1.32, 16.22], [-3.93, 4.0, 16.19], [-5.12, 5.24, 18.55], [-15.23, 2.77, 18.68], [-2.45, 4.09, 18.29], [-2.38, 1.39, 18.35], [-11.97, 2.65, 7.35], [-12.3, 5.3, 7.05], [-14.61, 1.39, 7.18], [-14.61, 3.91, 7.18], [-10.67, 5.3, 9.37], [-10.58, 2.65, 9.51], [-13.18, 3.98, 9.46], [-13.18, 1.32, 9.46], [-14.34, 2.65, 11.72], [-14.34, 5.3, 11.72], [-11.79, 1.33, 11.72], [-11.79, 3.98, 11.72], [-12.93, 0.03, 13.96], [-12.93, 2.67, 13.98], [-10.39, 3.99, 13.99], [-10.39, 1.34, 13.97], [-11.54, 2.66, 16.25], [-11.58, 0.02, 16.23], [-14.02, 1.42, 16.34], [-14.11, 4.03, 16.17], [-15.28, 0.09, 18.38], [-10.07, 2.43, 18.57], [-12.75, 4.08, 18.33], [-12.71, 1.36, 19.08], [-1.22, 1.03, 31.35], [-2.41, 3.92, 31.33], [-3.5, 1.4, 30.9], [-0.48, 4.31, 29.33], [-1.57, 1.65, 28.67], [-2.64, 4.32, 28.32], [-3.35, 0.42, 26.57], [-0.62, 4.44, 26.13], [-1.71, 1.82, 25.69], [-2.07, 3.43, 23.92], [-3.5, 0.57, 23.55], [-0.9, 5.1, 22.52], [-1.65, 0.04, 20.24], [-13.88, 4.35, 21.16], [-3.86, 0.99, 20.31], [-5.04, 5.01, 31.35], [-6.23, 2.59, 31.33], [-7.33, 0.08, 30.9], [-4.3, 2.99, 29.33], [-5.39, 0.33, 28.67], [-6.46, 2.99, 28.32], [-7.18, 4.4, 26.57], [-4.44, 3.11, 26.13], [-5.53, 0.5, 25.69], [-6.34, 1.97, 24.01], [-7.29, 4.7, 23.51], [-4.45, 3.27, 23.29], [-5.14, 4.7, 21.45], [-2.41, 3.01, 21.2], [-7.26, 5.14, 20.42], [-8.86, 3.68, 31.35], [-10.06, 1.27, 31.33], [-11.15, 4.06, 30.9], [-8.13, 1.66, 29.33], [-9.21, 4.3, 28.67], [-10.28, 1.67, 28.32], [-11.0, 3.07, 26.57], [-8.26, 1.79, 26.13], [-9.35, 4.48, 25.69], [-9.95, 0.7, 23.98], [-11.11, 3.23, 23.54], [-8.51, 2.35, 22.88], [-9.09, 3.54, 20.68], [-6.31, 2.27, 21.16], [-11.46, 3.4, 20.26], [-12.69, 2.36, 31.35], [-13.88, 5.24, 31.33], [-14.97, 2.73, 30.9], [-11.95, 0.34, 29.33], [-13.04, 2.98, 28.67], [-14.11, 0.34, 28.32], [-14.82, 1.75, 26.57], [-12.09, 0.46, 26.13], [-13.18, 3.15, 25.69], [-14.24, 4.47, 23.98], [-14.9, 1.87, 23.65], [-12.27, 0.43, 23.35], [-12.81, 1.86, 21.54], [-10.07, 0.72, 21.23], [-15.08, 1.45, 20.72]], "relaxed_positions_A": [[-6.87, 2.65, 7.35], [-7.2, 5.3, 7.05], [-9.51, 1.39, 7.18], [-9.51, 3.91, 7.18], [-5.57, 5.3, 9.37], [-5.48, 2.65, 9.51], [-8.08, 3.98, 9.46], [-8.08, 1.32, 9.46], [-9.24, 2.65, 11.72], [-9.24, 0.0, 11.72], [-6.69, 1.33, 11.72], [-6.69, 3.98, 11.72], [-7.84, 5.29, 13.97], [-7.83, 2.63, 14.01], [-5.32, 3.97, 13.97], [-5.32, 1.31, 14.0], [-6.44, 2.58, 16.37], [-6.5, 5.23, 16.28], [-9.03, 1.26, 16.23], [-9.01, 3.92, 16.24], [-10.19, 5.08, 18.4], [-4.71, 2.63, 18.59], [-7.65, 3.79, 18.54], [-7.7, 1.17, 18.5], [-1.78, 2.65, 7.35], [-2.1, 5.3, 7.05], [-4.41, 1.39, 7.18], [-4.41, 3.91, 7.18], [-0.47, 5.3, 9.37], [-0.39, 2.65, 9.51], [-2.98, 3.98, 9.46], [-2.98, 1.32, 9.46], [-4.14, 2.65, 11.72], [-4.14, 0.0, 11.72], [-1.59, 1.33, 11.72], [-1.59, 3.98, 11.72], [-2.77, 0.0, 13.95], [-2.74, 2.66, 13.97], [-0.19, 4.0, 13.95], [-0.17, 1.36, 13.99], [-1.33, 2.71, 16.24], [-1.36, 0.05, 16.15], [-3.92, 1.32, 16.22], [-3.93, 4.0, 16.2], [-5.17, 5.23, 18.58], [-15.27, 2.82, 18.69], [-2.48, 4.15, 18.35], [-2.36, 1.44, 18.37], [-11.97, 2.65, 7.35], [-12.3, 5.3, 7.05], [-14.61, 1.39, 7.18], [-14.61, 3.91, 7.18], [-10.67, 5.3, 9.37], [-10.58, 2.65, 9.51], [-13.18, 3.98, 9.46], [-13.18, 1.32, 9.46], [-14.34, 2.65, 11.72], [-14.34, 5.3, 11.72], [-11.79, 1.33, 11.72], [-11.79, 3.98, 11.72], [-12.94, 0.03, 13.95], [-12.93, 2.67, 13.98], [-10.39, 4.0, 13.98], [-10.4, 1.34, 13.97], [-11.56, 2.69, 16.27], [-11.63, 0.04, 16.23], [-14.05, 1.43, 16.33], [-14.13, 4.04, 16.17], [-15.27, 0.13, 18.4], [-10.13, 2.42, 18.6], [-12.74, 4.12, 18.37], [-12.74, 1.4, 19.15], [-1.29, 0.99, 31.43], [-2.48, 3.87, 31.41], [-3.58, 1.36, 30.98], [-0.55, 4.27, 29.41], [-1.64, 1.61, 28.75], [-2.71, 4.27, 28.4], [-3.43, 0.37, 26.65], [-0.69, 4.39, 26.21], [-1.78, 1.78, 25.77], [-2.0, 3.43, 23.96], [-3.51, 0.54, 23.62], [-0.93, 5.1, 22.49], [-1.57, 0.09, 20.26], [-13.87, 4.31, 21.19], [-3.8, 0.91, 20.26], [-5.11, 4.96, 31.43], [-6.31, 2.55, 31.41], [-7.4, 0.03, 30.98], [-4.38, 2.94, 29.41], [-5.46, 0.28, 28.75], [-6.53, 2.95, 28.4], [-7.25, 4.35, 26.65], [-4.51, 3.07, 26.21], [-5.6, 0.45, 25.77], [-6.37, 1.95, 24.07], [-7.31, 4.68, 23.52], [-4.42, 3.24, 23.34], [-5.14, 4.73, 21.5], [-2.43, 3.02, 21.2], [-7.29, 5.15, 20.44], [-8.94, 3.64, 31.43], [-10.13, 1.22, 31.41], [-11.22, 4.01, 30.98], [-8.2, 1.62, 29.41], [-9.29, 4.26, 28.75], [-10.36, 1.62, 28.4], [-11.07, 3.03, 26.65], [-8.34, 1.74, 26.21], [-9.43, 4.43, 25.77], [-9.99, 0.63, 24.03], [-11.1, 3.16, 23.59], [-8.53, 2.3, 22.86], [-9.08, 3.45, 20.64], [-6.27, 2.26, 21.18], [-11.49, 3.43, 20.32], [-12.76, 2.31, 31.43], [-13.95, 5.2, 31.41], [-15.05, 2.69, 30.98], [-12.02, 0.29, 29.41], [-13.11, 2.93, 28.75], [-14.18, 0.3, 28.4], [-14.9, 1.7, 26.65], [-12.16, 0.41, 26.21], [-13.25, 3.1, 25.77], [-14.37, 4.39, 24.01], [-14.93, 1.78, 23.69], [-12.36, 0.3, 23.46], [-12.72, 1.76, 21.64], [-10.07, 0.63, 21.21], [-15.0, 1.5, 20.73]], "largest_force_eV_per_A": 0.058}, "notes_on_the_results": {"warnings": ["The interface has rearranged, moving an atom of Ni in ThNi₂ by 1.3 Å. The work includes that, and another search could end elsewhere."]}, "run_times": ["structure search with the learned potential PET-MAD and D3 (132 atoms): 224 s on 16 vCPUs (AMD EPYC).", "r²SCAN+rVV10 relaxation of a slab in our DFT code, 3 runs (60 to 132 atoms): 102 to 519 s each on 16 vCPUs (AMD EPYC, Intel Xeon).", "r²SCAN+rVV10 single point of a slab in our DFT code, 3 runs (60 to 132 atoms): 46 to 283 s each on 16 vCPUs (AMD EPYC, Intel Xeon)."]}